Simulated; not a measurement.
{"formula": "LaAgBi2", "space_group": "P4/nmm", "property": "Bader charges", "method": {"name": "r²SCAN+rVV10, with Bader's analysis of the density", "program": "our DFT code", "known_error": "In our tests on over 100 crystals, our DFT code's and VASP's mean charges of an element differed by 0.01 e in the median, and by about 0.3 e at most, in perchlorates, where our DFT code's match a calculation with all the electrons."}, "notes": ["Sites are numbered by element in the order of the structure's list, and are given only where an element's atoms differ by 0.05 e or more.", "A Bader charge is not an oxidation state: in a salt it's usually smaller, and in an alloy it also counts how the atoms share the space.", "Our own script averages the atoms' charges, and gives any maximum of the density on a bond between two like atoms of a non-metal or metalloid to those atoms.", "Electrons between the atoms, as in an electride, count as an atom's unless the density has a maximum there.", "The values leave out spin–orbit coupling."], "structure": {"origin_choice": 2, "cell": {"a": 4.542, "c": 10.886}, "sites": [["La", "2c", 0.25, 0.25, 0.2531], ["Ag", "2a", 0.75, 0.25, 0], ["Bi", "2b", 0.75, 0.25, 0.5], ["Bi", "2c", 0.25, 0.25, 0.8264]], "relaxed_in": "r²SCAN+rVV10", "starting_structure": "a calculated one from the Alexandria database"}, "values": {"mean_charges_e": {"La": 1.48, "Ag": -0.23, "Bi": -0.63}, "charges_of_unlike_sites_e": {"Bi1": -0.52, "Bi2": -0.73}, "mean_basin_volumes_Å3": {"La": 23.8, "Ag": 21.5, "Bi": 33.5}}, "ground_state": {"method": "r²SCAN+rVV10", "program": "our DFT code", "energy_above_hull_meV_per_atom": 0, "magnetic_order": "none"}, "notes_on_the_results": {"notes": ["The remaining notes are on the crystal's structure and ground state.", "Spin–orbit coupling takes the ground state's density of states at the Fermi level from 0.31 to 0.24 per eV per atom."]}, "run_times": {"this_property": ["Our DFT code, r²SCAN+rVV10 single point with Bader charges (8 atoms, 384 k-points): 29 s on 4 vCPUs (AMD EPYC)."]}}